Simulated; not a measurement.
{"formula": "Al2O3", "space_group": "R-3c", "property": "an insulator's band gap by Slater's half-occupation idea, a semilocal stand-in for GW", "method": {"name": "the DFT-1/2 method, starting from the crystal as relaxed in r²SCAN", "program": "VASP 6.6.1; Quantum ESPRESSO 7.5 for the free atoms' tabulated potentials", "run_in": "PBEsol-1/2", "in_general": "Ferreira, Marques and Teles's method (2008) adds to PBEsol the change in an atom's potential on losing half an electron, cut off to give the widest gap. It is self-consistent, without spin–orbit coupling. Against Tran and Blaha's measured gaps (2017), ours average 0.3 eV too wide for 32 semiconductors (at worst 1.0), and too narrow for five wide-gap oxides (0.5), seven wide-gap halides (1.0), and copper(I) oxide and halides (0.9). Quantum ESPRESSO's atomic code gives that change in the potential, and VASP the levels. Our own scripts trim the change, add it to the PAW data, choose the shells and radii, and find the band edges.", "caveats": ["Its base functional and its rule for d shells were kept here partly because the alternatives overshot measured gaps further, and this crystal may have been among those compared."]}, "values": {"band_gap_in_PBEsol-1/2_in_eV": 8.62, "excess_of_the_least_direct_gap_over_the_band_gap_in_PBEsol-1/2_in_eV": 0}, "structure": {"cell": {"a": 4.759, "c": 12.995}, "sites": [["Al", "12c", 0, 0, 0.1481], ["O", "18e", 0.3064, 0, 0.25]], "relaxed_in": "r²SCAN", "starting_structure": "a measured one from the Crystallography Open Database"}, "notes_on_the_results": {"notes": ["Band gap in PBEsol-1/2, by VASP, on the structure that r²SCAN gave: 8.62 eV, direct, at Γ.", "In plain PBEsol, the valence top's projection on the atoms' orbitals is 97% O p. Half an electron was taken from O 2p.", "The radius was scanned on a coarser k-mesh, where plain PBEsol gives a gap of 6.15 eV. With O 2p's potential cut off at 1.06, 1.24 and 1.45 Å, the gap is 8.00, 8.53 and 8.52 eV, so 1.33 Å was taken, at the peak of a curve through those.", "With the correction, the projection is 98% O p at the valence top, and 52% O s and 48% Al s at the conduction bottom. Only 56% of the bottom projects on the atoms' orbitals, so much of it lies outside their spheres, which those shares don't show.", "Band gap in r²SCAN itself, by our DFT code in the ground state: 7.14 eV, direct, at Γ."]}, "run_times": {"this_calculation": ["VASP, PBEsol-1/2 ground state and band-edge search, with the coarser runs that choose the correction (10 atoms, 100 k-points): 52 s on 16 vCPUs (AMD EPYC)."]}}